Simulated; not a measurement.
{"formula": "TiV3O8", "space_group": "P1", "property": "orbital make-up of the electronic states", "method": {"name": "r²SCAN+U (U = 1.4 eV on Ti and 1 eV on V), with Löwdin's projections of the states", "program": "our DFT code", "known_error": "In our tests on eleven compounds of Cr to Ni, VASP's U, which acts on other orbitals than our DFT code's, gave the d states 1 to 9 points more of the valence edge, in one made the lowest empty state another band's, and moved the d states' centre up by up to 0.4 eV and the anion's p down by up to 0.6 in the five where those were compared, while another choice of orbitals often changes a share by 10 to 60% of itself."}, "notes": ["Our DFT code projects the states on free atoms' orbitals, made orthogonal by Löwdin's method, and our own script averages over energy, so counts and shares are approximate.", "A shell's centre is the mean energy of the middle 80% of its filled states, over all its element's atoms, and its marks are the means around their 10% and 90% points. Its count includes its share of the bonds, so a formally empty shell has one too.", "What a shell has below the lowest energy that is counted, as in the 2s bands of N, O and F, is left out, so its count can be short.", "Energies are from the valence-band top, and states are counted down to −12 eV. A shell may have gaps between its marks, so its centre is a mean and needn't be a level. Weight in a distant band can pull a mark far out, and the centre too.", "The U lowers the filled states of the shell that it acts on and raises the empty ones, so these figures depend on its size.", "The shares of the highest filled and the lowest empty state are means over any states that are degenerate with them. Those within 0.3 eV can differ, since a flatter band nearby can outweigh that state.", "The rest of the states lies in shells that aren't named, such as most elements' outer s, or in no orbital, as between the atoms. Most metals' empty p shells aren't projected on, so their neighbours' counts and shares take in part of that weight.", "The remaining notes are on the crystal's structure and ground state.", "r²SCAN+U can choose the wrong magnetic order, or give one to a crystal that really has none.", "A U can give moments to a compound with one d electron that really has none, as it does the metal SrVO₃, and VO₂, whose ions really pair."], "caution": "The crystal's structure or ground state is in some doubt; see the notes after the results.", "structure": {"cell": {"a": 3.708, "b": 7.651, "c": 10.271, "alpha": 90.72, "beta": 100.06, "gamma": 103.81}, "sites": [["Ti", "1a", 0, 0, 0], ["Ti", "1a", -0.0015, 0.4998, 0.5003], ["V", "1a", 0.0354, 0.3784, 0.7957], ["V", "1a", 0.1235, 0.878, 0.2957], ["V", "1a", 0.3405, 0.7727, 0.8102], ["V", "1a", 0.3392, 0.2729, 0.31], ["V", "1a", 0.3722, 0.1547, 0.6088], ["V", "1a", 0.3836, 0.6549, 0.1086], ["O", "1a", 0.0543, 0.1969, 0.9171], ["O", "1a", 0.0499, 0.6966, 0.4172], ["O", "1a", 0.1272, 0.5871, 0.6799], ["O", "1a", 0.1321, 0.0873, 0.1796], ["O", "1a", 0.2432, 0.5708, 0.9224], ["O", "1a", 0.252, 0.0705, 0.4232], ["O", "1a", 0.3197, 0.9646, 0.6852], ["O", "1a", 0.3221, 0.4645, 0.1849], ["O", "1a", 0.4542, 0.9201, 0.9859], ["O", "1a", 0.4509, 0.4199, 0.486], ["O", "1a", 0.5405, 0.3415, 0.7623], ["O", "1a", 0.5519, 0.8409, 0.2621], ["O", "1a", 0.8228, 0.312, 0.332], ["O", "1a", 0.8235, 0.812, 0.8318], ["O", "1a", 0.917, 0.2351, 0.6142], ["O", "1a", 0.9256, 0.7352, 0.1139]], "relaxed_in": "r²SCAN+U (U = 1.4 eV on Ti and 1 eV on V)", "starting_structure": "a calculated one from the Materials Project"}, "values": {"filled_shells": {"Ti 3d": {"electrons_per_atom": 1.9, "centre_eV": -4.82, "lower_mark_eV": -6.5, "upper_mark_eV": -2.6}, "V 3d": {"electrons_per_atom": 2.9, "centre_eV": -4.11, "lower_mark_eV": -6.5, "upper_mark_eV": -0.6}, "O 2p": {"electrons_per_atom": 4.9, "centre_eV": -4.43, "lower_mark_eV": -6.4, "upper_mark_eV": -2.6}}, "shares_within_0.3_eV_of_the_valence_band_top_percent": {"V 3d": 74, "O 2p": 22, "Ti 3d": 1, "the rest": 3}, "shares_within_0.3_eV_of_the_conduction_band_bottom_percent": {"V 3d": 80, "O 2p": 16, "Ti 3d": 3, "the rest": 2}, "shares_of_the_highest_filled_state_percent": {"V 3d": 71, "O 2p": 25, "Ti 3d": 1, "the rest": 3}, "shares_of_the_lowest_empty_state_percent": {"V 3d": 81, "O 2p": 14, "Ti 3d": 3, "the rest": 1}, "other_spins_edge_below_the_valence_band_top_eV": 2.18, "other_spins_edge_above_the_conduction_band_bottom_eV": 0.84, "top_and_bottom_have_opposite_spins": false}, "ground_state": {"method": "r²SCAN+U", "program": "our DFT code", "energy_above_hull_meV_per_atom": 23, "magnetic_order": "ferromagnetic"}, "notes_on_the_results": {"notes": ["The remaining notes are on the crystal's structure and ground state.", "The electrons with a U may settle in several states, and this is the lowest that a search found in this cell."]}, "run_times": {"this_property": ["Our DFT code, r²SCAN+U single point with density of states (24 atoms, 96 k-points, 768-point k-mesh for the density of states, spin-polarised): 7.8 min on 16 vCPUs (AMD EPYC)."]}}